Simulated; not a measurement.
{"formula": "Sc2Ru5ZnB2", "space_group": "P4/mbm", "property": "relaxed structure and formation energy", "method": {"name": "r²SCAN", "program": "dft", "known_error": "On alloys and other crystals with few anions or none in our tests, it missed measured formation enthalpies by 0.05 eV per atom and volumes by 1.5% on average. Its competing phases and elements may have used any of our builds. Put on one zero, their energies agreed within 0.13 meV per atom in nine of ten, but about one magnetic run in fifty ended in another state."}, "notes": ["A learned potential took the relaxation's first steps, and DFT finished it. No distortion of lower symmetry was looked for, except any that an order of spins or orbitals brings, so the crystal may be unstable against one.", "The hull is built from a list of measured and predicted phases of these elements, in the same method. Most of those were relaxed by a learned potential and then loosely by DFT, which in a few left the potential's cell as it was.", "In our tests the cohesive energies of 22 transition metals missed by 0.4 eV per atom on average, and a compound carries its elements' errors in proportion.", "The states at the Fermi level are averaged over about 0.1 eV.", "A label such as Ru1 counts that element's sites, in the structure's order.", "Our list of phases has no other structure of this formula, so none was compared."], "structure": {"cell": {"a": 9.284, "c": 3.024}, "sites": [["Sc", "4g", 0.1738, 0.6738, 0], ["Ru", "2c", 0, 0.5, 0.5], ["Ru", "8j", 0.0718, 0.2147, 0.5], ["Zn", "2a", 0, 0, 0], ["B", "4g", 0.3737, 0.8737, 0]], "relaxed_in": "r²SCAN", "before_relaxation": {"source": "a calculated one from the Alexandria database", "space_group": "P4/mbm", "cell": {"a": 9.382, "c": 3.036}, "sites": [["Sc", "4g", 0.1744, 0.6744, 0], ["Ru", "2c", 0, 0.5, 0.5], ["Ru", "8j", 0.0714, 0.2153, 0.5], ["Zn", "2a", 0, 0, 0], ["B", "4g", 0.3739, 0.8739, 0]]}}, "values": {"formation_energy_eV_per_atom": -0.504, "energy_above_hull_meV_per_atom": 20, "cohesive_energy_eV_per_atom": 5.84, "band_gap_eV": 0.0, "states_at_fermi_level_per_eV_per_atom": 0.84, "unenhanced_sommerfeld_coefficient_mJ_per_K2_per_mol_of_atoms": 1.98, "density_g_per_cm3": 8.69, "volume_Å3_per_atom": 13.04, "magnetic_order": "none", "dimensions_of_bonding": 3, "is_polar": false, "nearest_neighbours_Å": {"Ru–B": 2.17, "Ru–Zn": 2.59, "Sc–B": 2.63}, "neighbours": {"Sc": "3 B (1 at 2.63 and 2 at 2.82 Å), 10 Ru (2 at 2.74, 4 at 2.83 and 4 at 2.93 Å) and 2 Sc at 3.02 Å", "Ru1": "4 B at 2.24 Å, 6 Ru (4 at 2.73 and 2 at 3.02 Å) and 4 Sc at 2.74 Å", "Ru2": "2 B at 2.17 Å (88° apart), 2 Zn at 2.59 Å, 6 Ru at 2.73 to 3.02 Å and 4 Sc (2 at 2.83 and 2 at 2.93 Å)", "Zn": "8 Ru at 2.59 Å [cube]", "B": "6 Ru (4 at 2.17 and 2 at 2.24 Å) and 3 Sc (1 at 2.63 and 2 at 2.82 Å)"}, "shortest_distances_of_other_pairs_Å": {"Zn–Zn": 3.02, "Sc–Zn": 3.43}, "lowest_mixture_of_other_formulas": [{"formula": "Sc2Ru5B4", "space_group": "Pbam", "share_of_atoms": 0.55, "formation_energy_eV_per_atom": -0.683, "structure_is_from": "the Materials Project"}, {"formula": "ScRuZn2", "space_group": "I4/mmm", "share_of_atoms": 0.2, "formation_energy_eV_per_atom": -0.438, "structure_is_from": "Alexandria"}, {"formula": "ScRu2", "space_group": "P6_3/mmc", "share_of_atoms": 0.15, "formation_energy_eV_per_atom": -0.404, "structure_is_from": "the Materials Project"}, {"formula": "Ru", "share_of_atoms": 0.1}], "energy_above_that_mixture_meV_per_atom": 20}, "notes_on_the_results": {"notes": ["The formation energy is relative to hcp Sc (ferromagnetic in r²SCAN, unlike the real metal; the moments lower that metal by about 40 meV per Sc atom), hcp Ru, hcp Zn and α-rhombohedral B.", "No lower state came from starting with parallel or opposed spins."]}, "run_times": {"relaxation_and_ground_state": ["The learned potential PET-MAD, first guess at the structure, which DFT may not use (20 atoms): 10 s on 4 vCPUs (Intel Xeon).", "r²SCAN single point, 9 runs (20 atoms): from 18 s to 67 s (both of those: 126 k-points, spin-polarised, light settings) on 4 vCPUs, summing to 6.2 min.", "r²SCAN single point, 9 runs: from 9 s (20 atoms, 352 k-points) to 86 s (40 atoms, 72 k-points, spin-polarised, light settings) on 16 vCPUs, summing to 3.3 min.", "r²SCAN relaxation (20 atoms, 144 k-points, 6 steps): 20 s on 16 vCPUs (Intel Xeon).", "r²SCAN single point with band energies (20 atoms, 162 k-points, bands at 114 k-points): 43 s on 16 vCPUs (Intel Xeon).", "Together these used 96 vCPU-minutes."]}}